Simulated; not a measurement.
{"formula": "Lu2Nb2O7", "space_group": "Fd-3m", "property": "magnetic moments under pressure", "method": {"name": "r²SCAN, from cells of slightly less and more volume with the shape and atoms relaxed, at 0 K", "program": "dft", "known_error": "In our tests of r²SCAN on three strongly magnetic metals, the net moment's fall with pressure was within 12% of the measured one in two of them, but three times too small in YFe₂, and in 29 crystals whose d ln m/d ln V was 1 or more, another meta-GGA found no magnetic order in half, and typically differed by a factor of two in the rest."}, "notes": ["The remaining notes are on the crystal's structure and ground state.", "Without a U, r²SCAN can turn an insulating oxide or halide with moments into a metal.", "r²SCAN can give a metal moments that are too large, or that the real one lacks, and can choose the wrong order."], "caution": "The crystal's structure or ground state is in some doubt; see the notes after the results.", "structure": {"origin_choice": 2, "cell": {"a": 10.206}, "sites": [["Lu", "16c", 0, 0, 0], ["Nb", "16d", 0.5, 0.5, 0.5], ["O", "8a", 0.125, 0.125, 0.125], ["O", "48f", 0.4039, 0.125, 0.125]], "relaxed_in": "r²SCAN", "starting_structure": "a calculated one from the Materials Project"}, "values": {"log_moment_slope_with_log_volume": 1.72, "hydrostatic_bulk_modulus_GPa": 196}, "ground_state": {"method": "r²SCAN", "program": "dft", "energy_above_hull_meV_per_atom": 89, "magnetic_order": "antiferromagnetic"}, "notes_on_the_results": {"notes": ["With 2% less and more volume (steps of 0.02 in ln V), and the shape and atoms relaxed, in the same magnetic order, the pressure changes by +4.07 and −3.76 GPa, which is a bulk modulus of 196 GPa.", "The integral of the spin density's size, which is 0.15 μB per atom, changes by −3.75% when squeezed and by +3.13% when stretched, so d ln m/d ln V is 1.72.", "The remaining notes are on the crystal's structure and ground state.", "In its magnetic order, a distortion strains the crystal by up to 0.4% and shifts atoms by up to 0.01 Å, which is averaged out in the structure that is given."]}, "run_times": {"this_property": ["r²SCAN relaxation in a fixed cell, 5 runs (22 atoms, 7×7×7 k-mesh, spin-polarised): from 27 s to 72 s (both of those: 2 steps) on 16 vCPUs, summing to 3.6 min."]}}